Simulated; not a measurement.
{"formula": "CaMgAu4", "space_group": "C2/m", "property": "relaxed structure and formation energy", "method": {"name": "r²SCAN", "program": "dft", "known_error": "On alloys and other crystals with few anions or none in our tests, it missed measured formation enthalpies by 0.05 eV per atom and volumes by 1.5% on average. Its competing phases and elements may have used any of our builds. Put on one zero, their energies agreed within 0.13 meV per atom in nine of ten, but about one magnetic run in fifty ended in another state."}, "notes": ["A learned potential took the relaxation's first steps, and DFT finished it. No distortion of lower symmetry was looked for, except any that an order of spins or orbitals brings, so the crystal may be unstable against one.", "The values with spin–orbit coupling rest on a further run, with no atom moved. All the others leave it out.", "The hull is built from a list of measured and predicted phases of these elements, in the same method. Most of those were relaxed by a learned potential and then loosely by DFT, which in a few left the potential's cell as it was.", "In our tests the cohesive energies of 22 transition metals missed by 0.4 eV per atom on average, and a compound carries its elements' errors in proportion.", "The states at the Fermi level are averaged over about 0.1 eV.", "A label such as Au1 counts that element's sites, in the structure's order.", "The formation energy is relative to fcc Ca, hcp Mg and fcc Au.", "Our list of phases has no other structure of this formula, so none was compared."], "structure": {"cell": {"a": 9.448, "b": 3.7, "c": 7.191, "beta": 109.89}, "sites": [["Ca", "2a", 0, 0, 0], ["Mg", "2c", 0, 0, 0.5], ["Au", "4i", 0.3405, 0, 0.206], ["Au", "4i", 0.338, 0, 0.6541]], "relaxed_in": "r²SCAN", "before_relaxation": {"source": "a calculated one from the Alexandria database", "space_group": "C2/m", "cell": {"a": 9.641, "b": 3.698, "c": 7.221, "beta": 110.51}, "sites": [["Ca", "2a", 0, 0, 0], ["Mg", "2c", 0, 0, 0.5], ["Au", "4i", 0.337, 0, 0.197], ["Au", "4i", 0.3398, 0, 0.6522]]}}, "values": {"formation_energy_eV_per_atom": -0.567, "energy_above_hull_meV_per_atom": 63, "cohesive_energy_eV_per_atom": 3.48, "band_gap_eV": 0.0, "states_at_fermi_level_per_eV_per_atom": 0.32, "unenhanced_sommerfeld_coefficient_mJ_per_K2_per_mol_of_atoms": 0.75, "density_g_per_cm3": 11.97, "volume_Å3_per_atom": 19.7, "magnetic_order": "none", "formation_energy_with_spin_orbit_eV_per_atom": -0.558, "band_gap_with_spin_orbit_eV": 0.0, "states_at_fermi_level_with_spin_orbit_per_eV_per_atom": 0.33, "dimensions_of_bonding": 3, "is_polar": false, "nearest_neighbours_Å": {"Mg–Au": 2.83, "Ca–Au": 3.05}, "neighbours": {"Ca": "10 Au (2 at 3.05, 4 at 3.06 and 4 at 3.07 Å)", "Mg": "10 Au (4 at 2.83, 4 at 2.85 and 2 at 3.00 Å)", "Au1": "2 Mg at 2.83 Å, 6 Au at 2.86 to 3.42 Å and 3 Ca (1 at 3.05 and 2 at 3.07 Å)", "Au2": "3 Mg (2 at 2.85 and 1 at 3.00 Å), 6 Au at 2.86 to 3.23 Å and 2 Ca at 3.06 Å"}, "shortest_distances_of_other_pairs_Å": {"Ca–Mg": 3.6, "Ca–Ca": 3.7, "Mg–Mg": 3.7}, "lowest_mixture_of_other_formulas": [{"formula": "Ca2Mg3Au9", "space_group": "C222", "share_of_atoms": 0.583, "formation_energy_eV_per_atom": -0.629, "structure_is_by_analogy": true}, {"formula": "CaMgAu5", "space_group": "I-4m2", "share_of_atoms": 0.292, "formation_energy_eV_per_atom": -0.572, "structure_is_from": "our own calculations"}, {"formula": "CaAu2", "space_group": "Imma", "share_of_atoms": 0.125, "formation_energy_eV_per_atom": -0.763, "structure_is_from": "the Materials Project"}], "energy_above_that_mixture_meV_per_atom": 63}, "notes_on_the_results": {"notes": ["No lower state came from starting with parallel spins."]}, "run_times": {"relaxation_and_ground_state": ["The learned potential PET-MAD, first guess at the structure, which DFT may not use (6 atoms): 14 s on 4 vCPUs (AMD EPYC).", "r²SCAN single point, 5 runs (6 atoms): from 11 s (288 k-points, light settings) to 30 s (810 k-points) on 4 vCPUs (AMD EPYC), summing to 92 s.", "r²SCAN relaxation (6 atoms, 400 k-points, 7 steps): 15 s on 16 vCPUs (AMD EPYC).", "r²SCAN single point with band energies (6 atoms, 450 k-points, bands at 482 k-points): 12 s on 16 vCPUs (AMD EPYC).", "r²SCAN single point with density of states (6 atoms, 180 k-points, 1,440-point k-mesh for the density of states): 8 s on 16 vCPUs (AMD EPYC).", "r²SCAN+SOC single point with density of states (6 atoms, 180 k-points, 1,440-point k-mesh for the density of states): 30 s on 16 vCPUs (AMD EPYC).", "Together these used 24 vCPU-minutes."]}}